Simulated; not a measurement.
{"formula": "TeSO4", "space_group": "Ima2", "property": "point defect", "of": {"defect": "Te vacancy"}, "method": {"name": "r²SCAN supercell at one k-point, searched from several starting structures in PBEsol, corrected for its size, and set against HSE06's band edges", "program": "VASP 6.6.1, with our DFT code for the band edges and the permittivity, and pydefect 0.10.1 for the correction"}, "notes": ["Charges from +4 to −4 were calculated, in a supercell of 60 atoms whose images lie 9.7 Å apart. There, at one mean-value k-point, away from Γ, VASP relaxed 50 defect structures with PBEsol, and then, with r²SCAN, the best at each charge that the defect held. A relaxation stops, often at its first step in the second functional, once it is predicted to gain under 4 meV more in the first or 8 meV in the second, and that gain is counted. One that runs out of steps may have up to 50 meV left. The size correction (after Kumagai and Oba) uses a static permittivity taken as 7 to over 200 by axis. In our DFT code's perturbation theory with r²SCAN a polar vibration is imaginary, at 48i cm⁻¹, so the crystal has no static permittivity of its own, and that vibration is taken as real and very soft.", "The band edges are HSE06's, by our DFT code, 4.4 eV apart. Aligned by the mean electrostatic potential, HSE06's valence-band top lies 0.56 eV below r²SCAN's, and its conduction-band bottom 0.26 eV above r²SCAN's, whose gap is 3.54 eV with the supercell's settings. These values leave out spin–orbit coupling, which narrows the ground state's gap by 0.20 eV. Unless it is said below, a deep level stays put while those edges move, so its depth changes by that edge's shift.", "Only the nearest neighbours are listed, so longer bonds may be left out.", "The remaining notes are on the crystal's structure and ground state.", "The gap in r²SCAN is typically 20 to 30% too narrow, by our tests.", "With spin–orbit coupling a gap in r²SCAN is usually too narrow, so it needn't be nearer the real one than the gap without."], "caution": "Some of these results are doubtful; see the notes after them.", "values": {"stable_charges": null, "transition_levels": null, "formation_energy_with_fermi_level_at_valence_band_top_eV": null, "formation_energy_with_fermi_level_in_mid_gap_eV": null}, "structure": {"cell": {"a": 6.582, "b": 12.259, "c": 4.478}, "sites": [["Te", "4b", 0.25, 0.1373, 0], ["S", "4b", 0.25, 0.6253, 0.2722], ["O", "4b", 0.25, 0.2012, 0.6138], ["O", "4b", 0.25, 0.5056, 0.1798], ["O", "8c", 0.072, 0.636, 0.5011]], "relaxed_in": "r²SCAN", "starting_structure": "a guess, made by putting other elements into another crystal's structure, and relaxing or resizing it with learned potentials"}, "ground_state": {"method": "r²SCAN", "program": "our DFT code", "energy_above_hull_meV_per_atom": 92, "magnetic_order": "none"}, "notes_on_the_results": {"notes": ["By its imaginary polar vibration the perfect crystal would distort at 0 K, and these numbers are for the undistorted form.", "The defect's levels aren't settled, since at a charge of −2 and −3 the whole cell rearranged. Started from the same rearrangement, the perfect supercell gains nothing that matters in PBEsol, so the rearrangement is the defect's own, and reaches too far for this cell.", "The study goes on without counting those runs of the defect, so none of the numbers below is settled. That leaves no calculated state at a charge of −2, though one there may be stable. It may lie far lower, so any formation energy below may be far too high, and any charge beyond those that were calculated is a guess. As the Fermi level rises through the gap, the defect's charge goes from +3 to −3, then −4. (+3/−3) isn't settled: at a charge of −1, a further hole may well be held like the one before it, but this method can't show by how much. The charge of +3 may not be stable at all, since the state at a charge of −2 may lie lower. (−3/−4) lies 1.93 eV above the valence-band top and 2.42 eV below the conduction-band bottom: its hole traps itself on and around one S (one with 3 O neighbours). That comes from the closed shell's own orbital, counted from the band edge, which avoids the self-interaction that spreads such a carrier. This level moves with that edge, so HSE06's shift is no part of its depth.", "At a charge of −4, its 5 nearest O (at first 1.90 to 2.26 Å away) move by 0.1 to 0.5 Å outwards. At a charge of +3, with one unpaired electron and 94% of the atoms' spin on two O, one O atom nearby moves 2.6 Å towards the site, and then has 1 S at 1.42 Å, while 3 other O atoms move 1.4 to 2.4 Å, and two O have formed a bond of 1.30 Å. At a charge of −3 the defect has the trapped hole. 33% of its orbital is on one S, with 59% in all on three O nearby. The S's 3 bonds to O, of 1.45 to 1.62 Å, shorten by between 0.00 and 0.12 Å. At one O, the angle between its two bonds opens from 139° to 149°. Two other bonds of 2.02 Å, each between one O and one Te, lengthen by between 0.18 and 0.28 Å. Farther out, one O at 3.15 Å moves most, by 0.49 Å.", "Formation energy, not settled: 1.05 eV with the Fermi level in mid-gap (−1.13 eV at the valence-band top and −7.66 eV at the conduction-band bottom), under the conditions of growth that favour the defect most, with a chemical potential, counted from the element at 0 K, of −0.48 eV for Te, in equilibrium with elemental S, solid TeSO₅ from the Materials Project and solid Te₂SO₇ from the Materials Project. Where the energy is below zero, the defect would form until it had moved the Fermi level. These energies put the crystal 92 meV per atom above its competing phases of other formulas, so it is taken as level with them, which narrows the chemical potentials' range or fixes them.", "At a charge of −3 the defect can capture an electron from the conduction-band bottom, which frees 2.42 eV. Its luminescence isn't settled, since its levels aren't, so these numbers are only for information. The atoms then move, by 6.3 amu^½ Å in mass-weighted distance, and give 1.68 eV to phonons, so the emission peaks at 0.74 eV. Of that relaxation, 0.51 eV is the correction for the cell's size, mostly for the ions' polarisation beyond it. The motion and its forces are only those within the cell. By the forces that set off that motion, the phonons' mean energy is 78 meV, and so the Huang–Rhys factor is 21. That makes the band 0.85 eV wide at half its height in the cold, and 0.90 eV at 300 K. The two states' parabolas cross 0.08 eV up, which is the classical barrier to capture without light. Any error in HSE06's gap passes into these energies.", "At a charge of +4, +2, 0, −1, −2 and −3 at least one starting structure didn't settle, or rearranged the whole cell, and is left out. At a charge of −2 or above, the vacancy's holes can bond the anions around it in many ways. So further starting structures brought those anions together, or moved one towards the empty site. The most promising new structures, if any, were also relaxed in r²SCAN, and count where it finds them clearly lower. A still lower one isn't ruled out.", "These further numbers aren't settled. A state at a charge of −1 isn't counted, since this method can't put a further, loosely held hole on the same footing as the trapped first one. States at a charge of −2 and −3 aren't counted, since the whole cell rearranged. If they are counted, then by r²SCAN's own states, at +4, +3, +2, +1, 0, −1, −2, −3 and −4, without the trapped one, (−1/−2) lies 1.92 eV inside the valence band, (+3/−2) lies 1.17 eV above the valence-band top, (−2/−4) lies 1.83 eV below the conduction-band bottom, the metastable (−2/−3) lies 1.18 eV below the conduction-band bottom and the uncounted state at a charge of −3 misses being stable by 0.65 eV. The formation energy in mid-gap is then 0.36 eV, under the conditions of growth that favour the defect most."], "on_the_method": {"known_error": "This sort of defect wasn't checked systematically, but donors' levels deeper than 0.1 eV were 0.4 eV from measured ones on average, and anion vacancies' 0.6 eV; formation energies were 0.5 eV off for Schottky and Frenkel pairs, nearly all in halides, and a like calculation of neutral oxygen vacancies was 0.8 eV off."}}, "run_times": {"this_property": ["Our DFT code, r²SCAN single point (12 atoms, 48 k-points): 8 s on 4 vCPUs (Intel Xeon).", "Our DFT code, HSE06 single point with band energies (12 atoms, 36 k-points, bands at 6 k-points): 71 s on 16 vCPUs (Intel Xeon).", "Our DFT code, r²SCAN single point with band energies (12 atoms, 135 k-points, bands at 4 k-points): 9 s on 4 vCPUs (Intel Xeon).", "Our DFT code, r²SCAN DFPT Γ-point phonons, permittivity and Born charges with their ground state (12 atoms, 48 k-points, 324-point k-mesh for the density and further k-points of its own for the field's response): 50 s on 16 vCPUs (AMD EPYC).", "pydefect, finite-size charge corrections, 59 runs: 2 to 26 s each on 4 vCPUs, summing to 5.1 min.", "Its runs, timed or not, include those on the perfect crystal, and any on an element, but not those behind its hull of competing phases."]}}